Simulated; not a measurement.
{"formula": "Cr2GeC", "space_group": "P6_3/mmc", "property": "relaxed structure and ground state", "method": {"name": "PBEsol", "program": "dft", "in_general": "The crystal is relaxed with density functional theory in a plane-wave PAW code, using PBEsol, a GGA functional, with spin. DFT starts from a learned potential's guess (PET-MAD or PET-OMat) where that lies near the starting structure, and from the starting structure too where the guess goes far. A few collinear magnetic orders are tried wherever a moment survives, and the relaxation keeps the starting symmetry unless such an order lowers it. All this is at 0 K, for perfectly ordered crystals, without zero-point energy, spin–orbit coupling, a Hubbard U or long-range dispersion forces."}, "structure": {"cell": {"a": 2.905, "c": 11.881}, "sites": [["Cr", "4f", "1/3", "2/3", 0.5858], ["Ge", "2c", "1/3", "2/3", 0.25], ["C", "2a", 0, 0, 0]], "relaxed_in": "PBEsol", "starting_structure": "a calculated one from the Materials Project", "before_relaxation": {"space_group": "P6_3/mmc", "cell": {"a": 2.982, "c": 12.217}, "sites": [["Cr", "4f", "1/3", "2/3", 0.5888], ["Ge", "2c", "1/3", "2/3", 0.25], ["C", "2a", 0, 0, 0]]}}, "values": {"volume_Å3_per_atom": 10.85, "density_g_per_cm3": 7.22, "formation_energy_eV_per_atom": -0.163, "band_gap_eV": 0.0, "magnetic_order": "antiferromagnetic", "net_spin_moment_μB_per_formula_unit": 0.0, "largest_atomic_spin_moment_μB": 0.47}, "notes_on_the_results": {"notes": ["Relaxed Cr₂GeC: space group P6_3/mmc, 8 atoms in the primitive cell, 10.85 Å³ per atom, 7.22 g/cm³", "Neighbours: Cr has 3 C at 1.96 Å, 3 Ge at 2.57 Å and 9 Cr (3 at 2.64 and 6 at 2.90 Å). Ge has 6 Cr at 2.57 Å and 6 Ge at 2.90 Å [anticuboctahedron]. C has 6 Cr at 1.96 Å [CCr₆ octahedron, angles 85 to 95°].", "Formation energy: −0.163 eV per atom, from bcc Cr (space group Im-3m), Ge (space group Fd-3m) and graphite (space group P6_3/mmc).", "Magnetism: undecided, since the lowest states are too close to rank with confidence. The results here are for one of them, which is antiferromagnetic, with no net moment. Spins are opposed in 2/3 of the Cr–Cr pairs at 2.64 Å and in 2/3 at 2.90 Å. The spins form alternating (110) layers, 1.5 Å apart. The moments within atomic spheres, whose radii are about 0.4 of each atom's shortest bond and so grow with it, are Cr ±0.47 μB. DFT often gives a metal weak moments that the real one lacks, so these may not be real.", "This is the lowest state found from 16 collinear starts. On the structure relaxed from parallel spins, rougher runs with fewer k-points give the states these energies in meV per Cr, by the share of Cr–Cr pairs that are opposed: this order (2/3 at 2.63 Å), −1.5; no moments, 0. With each relaxed and with the full k-points, this state lies 2.5 meV per Cr below the state without moments.", "Band gap (PBEsol): none, so it is a metal. The density of states at the Fermi level, averaged over about 0.1 eV, is 0.75 per eV per atom."]}, "run_times": {"this_calculation": ["PBEsol single point, 17 runs: from 5 s (8 atoms, 432 k-points, light settings) to 26 s (16 atoms, 216 k-points, spin-polarised, light settings) on 4 vCPUs, summing to 3.6 min.", "PBEsol single point (16 atoms, 750 k-points, spin-polarised): 23 s on 16 vCPUs (AMD EPYC).", "PBEsol relaxation, 6 runs (8 atoms): from 11 s (676 k-points, 6 steps) to 43 s (432 k-points, spin-polarised, 8 steps) on 4 vCPUs (Intel Xeon), summing to 2.6 min.", "PBEsol relaxation (16 atoms, 252 k-points, spin-polarised, 6 steps): 17 s on 16 vCPUs (AMD EPYC).", "PBEsol single point, 2 runs (8 atoms, 432 k-points, spin-polarised, light settings): 20 to 28 s each on 4 vCPUs (AMD EPYC).", "PBEsol single point (8 atoms, 432 k-points, spin-polarised, light settings): 24 s on 16 vCPUs (AMD EPYC).", "PBEsol single point with band energies (16 atoms, 750 k-points, bands at 233 k-points, spin-polarised): 32 s on 16 vCPUs (AMD EPYC).", "Together these used 54 vCPU-minutes."]}}